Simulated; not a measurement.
{"formula": "In2O3", "space_group": "Pbcn", "property": "point defect", "of": {"defect": "V on In's site"}, "method": {"name": "r²SCAN supercell at one k-point, searched from several starting structures in PBEsol, relaxed in VASP, given its energies by single points in our DFT code, corrected for its size, and set against HSE06's band edges", "program": "VASP 6.6.1 for the supercells' structures, with our DFT code for their energies, our DFT code for the band edges and the permittivity, and pydefect 0.10.1 for the correction", "known_error": "Twenty-nine levels of Ti to Cu, nearly all in tetrahedral semiconductors, were 0.2 eV from measured ones on average, but both in gaps of over 3.5 eV were 0.8 too high; formation energies were 0.5 eV off for Schottky and Frenkel pairs, nearly all in halides, and a like calculation of neutral oxygen vacancies was 0.8 eV off. All those tests but the oxygen vacancies' had VASP's energies for the supercells, and not our DFT code's. The cells weren't relaxed again in our DFT code, which would usually change the energies only slightly. A capture's relaxation and emission peak are more sensitive to that."}, "notes": ["Charges from +2 to 0 were calculated, in a supercell of 80 atoms whose images lie 11.0 Å apart. There, at one mean-value k-point, away from Γ, VASP relaxed 14 defect structures with PBEsol, and then, with r²SCAN, the best at each charge that the defect held. A relaxation stops, often at its first step in the second functional, once it is predicted to gain under 4 meV more in the first or 8 meV in the second, and that gain is counted. One that runs out of steps may have up to 50 meV left. The size correction (after Kumagai and Oba) uses a static permittivity of 12.1 to 15.0 by axis.", "Where V has a partly filled d or f shell, its levels are less sure, since r²SCAN misplaces such a shell.", "The remaining notes are on the crystal's structure and ground state.", "The gap of an oxide of Zn, Cd, In or tetravalent Sn in r²SCAN is often half the real one."], "caution": "Some of these results are doubtful; see the notes after them.", "structure": {"cell": {"a": 7.974, "b": 5.516, "c": 5.611}, "sites": [["In", "8d", 0.1146, 0.2475, 0.0288], ["O", "4c", 0, 0.9573, 0.25], ["O", "8d", 0.1508, 0.3903, 0.3955]], "relaxed_in": "r²SCAN", "starting_structure": "a calculated one from the Materials Project"}, "values": {"host_band_gap_eV": 2.48, "stable_charges": [2, 1, 0], "further_charges_may_be_stable": true, "transition_levels": [{"charges": "+2/+1", "above_valence_band_eV": 1.9, "below_conduction_band_eV": 0.57, "kind": "electron localised at the defect"}, {"charges": "+1/0", "above_valence_band_eV": null, "below_conduction_band_eV": null}], "formation_energy_with_fermi_level_at_valence_band_top_eV": {"+2": -4.39, "+1": -2.49, "0": null}, "formation_energy_with_fermi_level_in_mid_gap_eV": -1.92, "growth_for_these_energies": {"favours_the_defect": "most", "chemical_potentials_from_elements_at_0_K_eV": {"V": -2.34, "In": -0.22}, "in_equilibrium_with": ["solid InO from Alexandria", "solid V₃O₅ from the Materials Project"]}, "unpaired_electrons": {"+2": 0, "+1": 1}, "capture_of_a_carrier": {"charge_before": 1, "captures": "hole", "zero_phonon_line_eV": 1.9, "relaxation_energy_eV": 0.68, "mean_phonon_energy_meV": 64, "huang_rhys_factor": 10.6, "classical_barrier_to_nonradiative_capture_eV": 0.55, "emission_peak_if_radiative_eV": 1.22, "emission_width_at_300_K_eV": 0.54}}, "ground_state": {"method": "r²SCAN", "program": "our DFT code", "energy_above_hull_meV_per_atom": 39, "magnetic_order": "none"}, "notes_on_the_results": {"notes": ["Aligned by the mean electrostatic potential, HSE06's valence-band top lies 0.74 eV below r²SCAN's, and its conduction-band bottom 0.15 eV above r²SCAN's, whose gap is 1.59 eV with the supercell's settings. Unless it is said below, a deep level stays put while those edges move, so its depth changes by that edge's shift.", "The formation energies and levels are from single points in our DFT code with r²SCAN, at the same k-point, on the structures that VASP relaxed: the perfect cell's and the defect's at charges of +2, +1 and 0, and also as the trapped electron distorts it. The elements' energies are our DFT code's too, as the chemical potentials are. The structures, the spins, the orbitals that decide which states count, the band masses and the relaxation that follows a capture are VASP's. So are r²SCAN's own gap and band edges above, and the energy by which the perfect crystal traps a carrier, which therefore compares only roughly with the energies here.", "At the level (+2/+1) the electron is localised on a single V (one with 6 O neighbours). Its energy is taken from the orbital that it fills, in the distorted cell with that orbital empty, since r²SCAN would spread it out, and moves with the conduction-band bottom from r²SCAN to HSE06. The level (+1/0) isn't given: a further electron may well be held like the one before it, but this method can't show how deeply. It isn't known whether the defect can turn negative.", "At a charge of +2, it has 6 O at 1.77 to 2.22 Å, where In had 6 O at 2.14 to 2.30 Å. At a charge of +1 the defect has the localised electron. 79% of its orbital is on one V. The V's 6 bonds to O, of 1.77 to 2.22 Å, lengthen by between 0.00 and 0.08 Å.", "At a charge of +1 the defect can capture a hole from the valence-band top, which frees 1.90 eV. The atoms then move, by 1.5 amu^½ Å in mass-weighted distance, and give 0.68 eV to phonons, so the emission peaks at 1.22 eV. Of that relaxation, 0.32 eV is the correction for the cell's size, mostly for the ions' polarisation beyond it. The motion and its forces are only those within the cell. By the forces that set off that motion, the phonons' mean energy is 64 meV, and so the Huang–Rhys factor is 11. That makes the band 0.49 eV wide at half its height in the cold, and 0.54 eV at 300 K. The two states' parabolas cross 0.55 eV up, which is the classical barrier to capture without light. Any error in HSE06's gap passes into these energies. Stiff modes rule the phonons' mean energy, so the Huang–Rhys factor is a lower bound. This isn't the light of a transition within V's own d or f shells, which wasn't calculated. The hole is taken from its band's edge, though by this method it first traps itself in this crystal, by 0.41 eV, which would lower the zero-phonon line by as much. In our tests in GaN, this method's emission peaks were 0.15 to 0.9 eV too low.", "These further numbers aren't settled. By r²SCAN's own states, at +2, +1 and 0, without the trapped one, (+1/0) lies 0.42 eV inside the conduction band.", "These numbers aren't settled, and are only for information. With the Fermi level at the valence-band top, the formation energy came out at −0.03 eV or less at a charge of 0. A bound isn't a run's energy, but that of the next charge with a weakly bound carrier added.", "O₂ is taken as no richer than at 1000 K and 1 bar, and all else is at 0 K. When neutral it costs about nothing, so it mixes freely with the host.", "Only the nearest neighbours are listed, so longer bonds may be left out. HSE06 often makes so wide a gap too narrow, by a few tenths of an eV or, in the widest, by over 2 eV, so levels may lie further from one edge or both than is given, and one just inside the true gap may be missed. The edges' error also passes into the formation energies of charged states, and of those with a shallow or localised carrier.", "The remaining notes are on the crystal's structure and ground state.", "The crystal lies 39 meV per atom above another structure of this formula, a measured one (COD 2310009) in space group Ia-3."]}, "run_times": {"this_property": ["Our DFT code, r²SCAN single point, 6 runs: from 10 s (20 atoms, 36 k-points) to 3.4 min (80 atoms, 1 k-point, spin-polarised) on 4 vCPUs, summing to 7.9 min.", "Our DFT code, HSE06 single point with band energies (20 atoms, 32 k-points, bands at 2 k-points): 2.6 min on 16 vCPUs (Intel Xeon).", "Our DFT code, r²SCAN single point with band energies, 2 runs (20 atoms, 90 k-points): 10 s (bands at 4 k-points) and 34 s (bands at 14 k-points) on 4 vCPUs.", "Our DFT code, r²SCAN DFPT Γ-point phonons, permittivity and Born charges with their ground state (20 atoms, 72 k-points, further k-points of its own for the field's response): 2.3 min on 16 vCPUs (AMD EPYC).", "pydefect, finite-size charge corrections, 16 runs: 2 to 4 s each on 4 vCPUs, summing to 38 s.", "Its runs, timed or not, include those on the perfect crystal, and any on an element, but not those behind its hull of competing phases."]}}